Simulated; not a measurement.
{"formula": "ZrWIr6", "space_group": "P-6m2", "property": "relaxed structure and formation energy", "method": {"name": "r²SCAN", "program": "our DFT code", "known_error": "On alloys and other crystals with few anions or none in our tests, it missed measured formation enthalpies by 0.05 eV per atom and volumes by 1.5% on average. Its competing phases and elements may have used one too. Put on one zero, their energies agreed within 0.13 meV per atom in nine of ten, but about one magnetic run in fifty ended in another state."}, "notes": ["A learned potential took the relaxation's first steps, and DFT finished it. No distortion of lower symmetry was looked for, except any that an order of spins or orbitals brings, so the crystal may be unstable against one.", "The values with spin–orbit coupling rest on a further run, with no atom moved. All the others leave it out. In our tests on six compounds, our DFT code and VASP differed by 0.01 eV per atom on average in the coupling's effect on the formation energy.", "The hull is built from a list of measured and predicted phases of these elements, in the same method. Most of those were relaxed by a learned potential and then loosely by DFT, which in a few left the potential's cell as it was.", "In our tests the cohesive energies of 22 transition metals missed by 0.4 eV per atom on average, and a compound carries its elements' errors in proportion.", "The states at the Fermi level are averaged over about 0.1 eV.", "A label such as Ir1 counts that element's sites, in the structure's order.", "The formation energy is relative to ω-Zr (lower in r²SCAN than its usual form), bcc W and fcc Ir.", "Our list of phases has no other structure of this formula, so none was compared."], "values": {"formation_energy_eV_per_atom": -0.587, "energy_above_hull_meV_per_atom": 0, "cohesive_energy_eV_per_atom": 7.64, "band_gap_eV": 0.0, "states_at_fermi_level_per_eV_per_atom": 0.39, "unenhanced_sommerfeld_coefficient_mJ_per_K2_per_mol_of_atoms": 0.92, "density_g_per_cm3": 19.84, "volume_Å3_per_atom": 14.95, "magnetic_order": "none", "formation_energy_with_spin_orbit_eV_per_atom": -0.577, "band_gap_with_spin_orbit_eV": 0.0, "states_at_fermi_level_with_spin_orbit_per_eV_per_atom": 0.4, "dimensions_of_bonding": 3, "is_polar": false, "nearest_neighbours_Å": {"Ir–Ir": 2.67, "W–Ir": 2.75, "Zr–Ir": 2.78}, "neighbours": {"Zr": "12 Ir (6 at 2.78 and 6 at 2.79 Å) [anticuboctahedron]", "W": "12 Ir (6 at 2.75 and 6 at 2.78 Å) [anticuboctahedron]", "Ir1": "8 Ir (4 at 2.73 and 4 at 2.78 Å), 2 W at 2.75 Å and 2 Zr at 2.78 Å [anticuboctahedron]", "Ir2": "8 Ir (2 at 2.67, 4 at 2.73 and 2 at 2.89 Å), 2 W at 2.78 Å and 2 Zr at 2.79 Å [anticuboctahedron]"}, "shortest_distances_of_other_pairs_Å": {"Zr–W": 3.91}, "lowest_mixture_of_other_formulas": [{"formula": "WIr3", "space_group": "P6_3/mmc", "share_of_atoms": 0.5, "formation_energy_eV_per_atom": -0.367, "structure_is_from": "the Materials Project"}, {"formula": "ZrIr3", "space_group": "Pm-3m", "share_of_atoms": 0.5, "formation_energy_eV_per_atom": -0.802, "structure_is_from": "the Materials Project"}], "energy_above_that_mixture_meV_per_atom": -2}, "structure": {"cell": {"a": 5.56, "c": 4.466}, "sites": [["Zr", "1a", 0, 0, 0], ["W", "1d", "1/3", "2/3", 0.5], ["Ir", "3j", 0.5001, 0.4999, 0], ["Ir", "3k", 0.8269, 0.1731, 0.5]], "relaxed_in": "r²SCAN", "before_relaxation": {"source": "a guess, made by putting other elements into another crystal's structure, and relaxing or resizing it with learned potentials", "space_group": "P-6m2", "cell": {"a": 5.567, "c": 4.464}, "sites": [["Zr", "1a", 0, 0, 0], ["W", "1d", "1/3", "2/3", 0.5], ["Ir", "3j", 0.5005, 0.4995, 0], ["Ir", "3k", 0.8282, 0.1718, 0.5]]}}, "notes_on_the_results": {"notes": ["The relaxed crystal is itself among the listed phases, one built by analogy with a form of TiWIr₆.", "No lower state came from starting with parallel spins."]}, "run_times": {"relaxation_and_ground_state": ["The learned potential PET-MAD, first guess at the structure, which DFT may not use (8 atoms): 17 s on 4 vCPUs (Intel Xeon).", "Our DFT code, r²SCAN single point, 5 runs (8 atoms): from 11 s (80 k-points, spin-polarised) to 21 s (891 k-points) on 4 vCPUs (AMD EPYC), summing to 83 s.", "Our DFT code, r²SCAN relaxation (8 atoms, 441 k-points, 5 steps): 24 s on 4 vCPUs (AMD EPYC).", "Our DFT code, r²SCAN single point with band energies (8 atoms, 441 k-points, bands at 166 k-points): 31 s on 4 vCPUs (AMD EPYC).", "Our DFT code, r²SCAN single point with density of states (8 atoms, 189 k-points, 1,512-point k-mesh for the density of states): 22 s on 4 vCPUs (AMD EPYC).", "Our DFT code, r²SCAN+SOC single point with density of states (8 atoms, 189 k-points, 1,512-point k-mesh for the density of states): 22 s on 16 vCPUs (AMD EPYC).", "Together these used 18 vCPU-minutes."]}}